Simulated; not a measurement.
{"series": "Ru on Ti's site in different crystals", "what_changes": "the host, in order of its band gap", "about": "These values are gathered from the members' own records, and the series may have further members that aren't given here. A pair of members is compared in the methods that have both. The methods disagree on it if two put it in opposite orders, each by more than any stated margin, and it's otherwise too close to tell if one is within that margin. Signs are counted likewise. A percentage is null where the mean size is within the margin. Agreement between methods doesn't show that they're right.", "quantities": [{"quantity": "the donor level, at which it stops being positive, in eV below the conduction-band bottom", "methods_and_checks": ["Each member is one guest atom in a supercell at one k-point, corrected for the cell's size, and usually by a larger cell in r²SCAN, which in narrow gaps has four. With VASP its structures were searched for in PBEsol and relaxed in r²SCAN, with rVV10 where that is named. The hybrids HSE06 and DD-RSH-CAM, in our DFT code, start mainly from those and from each other's, and r²SCAN's levels are set against HSE06's band edges, so the three aren't independent. Spin–orbit coupling is left out. Where an element has several sites, members may be on different ones. A value that isn't settled is left out, and the members' own records have further doubts. On 104 measured levels r²SCAN was 14% of the gap off on average, which passed our mark. It missed on 3d metals on a site and in Ge. On 105 measured levels HSE06 was 13% of the gap off on average, which passed our mark. It missed on 3d metals on a site, on interstitials and in Ge. On 98 measured levels DD-RSH-CAM was 16% of the gap off on average, which passed our mark. It missed on 3d metals on a site, on interstitials, in Ge, on single acceptors, on interstitial hydrogen and on 3d metals. The tests of the method as it's run here weren't blind: the calculation, and our rules for which values count, were refined after results on those cases had been seen, though nothing was fitted to them. In earlier blind tests against measurement, all three passed our mark on hydrogen and missed it on single donors, and r²SCAN passed it on 3d metals and missed it on single acceptors. A level in the gap is never negative, so the tally of signs says nothing here."], "members": [{"member": "PbTiO3 (P4mm)", "r²SCAN": 1.73, "HSE06": 1.99, "DD-RSH-CAM": 2.6}, {"member": "TiO2 (P4_2/mnm)", "note": "It has no larger supercell.", "r²SCAN": 1.63, "HSE06": 1.83, "DD-RSH-CAM": 2.26}, {"member": "BaTiO3 (P4mm)", "note": "It isn't settled in DD-RSH-CAM. The host is probably unstable at 0 K. It has no larger supercell.", "r²SCAN": 1.23, "HSE06": 1.5}, {"member": "SrTiO3 (Pm-3m)", "note": "The host is probably unstable at 0 K. At a charge of +4 the larger supercell gave no usable energy for its lowest state.", "r²SCAN": 1.23, "HSE06": 1.49, "DD-RSH-CAM": 2.03}, {"member": "TiO2 (I4_1/amd)", "r²SCAN": 1.19, "HSE06": 1.39, "DD-RSH-CAM": 1.99}, {"member": "BaTiO3 (R3m)", "r²SCAN": 1.76, "HSE06": 2.12, "DD-RSH-CAM": 2.71}, {"member": "Pb2ZrTiO6 (R3m)", "r²SCAN": 2.03, "HSE06": 2.4, "DD-RSH-CAM": 2.76}], "agreement": {"margin": 0.05, "all methods": {"on_each_member's_sign": {"agree": 7, "disagree": 0}, "on_each_pair's_order": {"agree": 16, "disagree": 0, "too_close_to_tell": 5}}, "HSE06 against r²SCAN": {"on_each_member's_sign": {"agree": 7, "disagree": 0}, "on_each_pair's_order": {"agree": 17, "disagree": 0, "too_close_to_tell": 4}, "mean_difference": 0.274, "mean_absolute_difference_as_percent_of_the_mean_size": 17.8, "mean_absolute_difference_in_changes_between_members_as_percent_of_their_mean_size": 20.6}, "DD-RSH-CAM against r²SCAN": {"on_each_member's_sign": {"agree": 6, "disagree": 0}, "on_each_pair's_order": {"agree": 12, "disagree": 0, "too_close_to_tell": 3}, "mean_difference": 0.797, "mean_absolute_difference_as_percent_of_the_mean_size": 49.9, "mean_absolute_difference_in_changes_between_members_as_percent_of_their_mean_size": 34.3}}}, {"quantity": "the acceptor level, at which it turns negative, in eV above the valence-band top", "methods_and_checks": ["Each member is one guest atom in a supercell at one k-point, corrected for the cell's size, and usually by a larger cell in r²SCAN, which in narrow gaps has four. With VASP its structures were searched for in PBEsol and relaxed in r²SCAN, with rVV10 where that is named. The hybrids HSE06 and DD-RSH-CAM, in our DFT code, start mainly from those and from each other's, and r²SCAN's levels are set against HSE06's band edges, so the three aren't independent. Spin–orbit coupling is left out. Where an element has several sites, members may be on different ones. A value that isn't settled is left out, and the members' own records have further doubts. On 104 measured levels r²SCAN was 14% of the gap off on average, which passed our mark. It missed on 3d metals on a site and in Ge. On 105 measured levels HSE06 was 13% of the gap off on average, which passed our mark. It missed on 3d metals on a site, on interstitials and in Ge. On 98 measured levels DD-RSH-CAM was 16% of the gap off on average, which passed our mark. It missed on 3d metals on a site, on interstitials, in Ge, on single acceptors, on interstitial hydrogen and on 3d metals. The tests of the method as it's run here weren't blind: the calculation, and our rules for which values count, were refined after results on those cases had been seen, though nothing was fitted to them. In earlier blind tests against measurement, all three passed our mark on hydrogen and missed it on single donors, and r²SCAN passed it on 3d metals and missed it on single acceptors. A level in the gap is never negative, so the tally of signs says nothing here."], "members": [{"member": "PbTiO3 (P4mm)", "r²SCAN": 1.97, "HSE06": 1.98, "DD-RSH-CAM": 2.22}, {"member": "TiO2 (P4_2/mnm)", "note": "It has no larger supercell.", "r²SCAN": 2.15, "HSE06": 2.15, "DD-RSH-CAM": 2.45}, {"member": "BaTiO3 (P4mm)", "note": "It isn't settled in DD-RSH-CAM. The host is probably unstable at 0 K. It has no larger supercell.", "r²SCAN": 2.23, "HSE06": 2.14}, {"member": "SrTiO3 (Pm-3m)", "note": "The host is probably unstable at 0 K. At a charge of +4 the larger supercell gave no usable energy for its lowest state.", "r²SCAN": 2.38, "HSE06": 2.29, "DD-RSH-CAM": 2.76}, {"member": "TiO2 (I4_1/amd)", "r²SCAN": 3.0, "HSE06": 3.04, "DD-RSH-CAM": 3.54}, {"member": "BaTiO3 (R3m)", "r²SCAN": 2.5, "HSE06": 2.45, "DD-RSH-CAM": 2.92}, {"member": "Pb2ZrTiO6 (R3m)", "r²SCAN": 2.28, "HSE06": 2.12, "DD-RSH-CAM": 2.26}], "agreement": {"margin": 0.05, "all methods": {"on_each_member's_sign": {"agree": 7, "disagree": 0}, "on_each_pair's_order": {"agree": 17, "disagree": 1, "too_close_to_tell": 3}}, "HSE06 against r²SCAN": {"on_each_member's_sign": {"agree": 7, "disagree": 0}, "on_each_pair's_order": {"agree": 18, "disagree": 0, "too_close_to_tell": 3}, "mean_difference": -0.0486, "mean_absolute_difference_as_percent_of_the_mean_size": 2.7, "mean_absolute_difference_in_changes_between_members_as_percent_of_their_mean_size": 22.6}, "DD-RSH-CAM against r²SCAN": {"on_each_member's_sign": {"agree": 6, "disagree": 0}, "on_each_pair's_order": {"agree": 13, "disagree": 1, "too_close_to_tell": 1}, "mean_difference": 0.312, "mean_absolute_difference_as_percent_of_the_mean_size": 13.4, "mean_absolute_difference_in_changes_between_members_as_percent_of_their_mean_size": 53.8}}}, {"quantity": "formation energy from the elements at 0 K, with the Fermi level in mid-gap, in eV", "methods_and_checks": ["The guest comes from its element at 0 K, and any atom that it replaces returns to its own, so no compound limits their chemical potentials. The Fermi level is in the middle of HSE06's gap, and each method has its own lowest charge there. The elements have r²SCAN's structures and magnetic orders in each method, but for weak moments and moves worth under 0.05 eV, and any change that r²SCAN found in a larger supercell is added in each. Unless it's noted otherwise, the r²SCAN and rev-vdW-DF2 values are VASP's, shifted by our DFT code's difference from it on single points in r²SCAN. The HSE06 value comes from the same code and supercells as its levels, with no dispersion forces. The rev-vdW-DF2 value comes from single points in VASP on r²SCAN's structures and spins, at each charge within 0.5 eV of the lowest in r²SCAN. HSE06's and rev-vdW-DF2's formation energies haven't been checked against measurements."], "members": [{"member": "PbTiO3 (P4mm)", "note": "HSE06's value rests on elemental Ru and Ti, and a hybrid is poorly suited to a metal with partly filled d bands.", "r²SCAN": 7.43, "HSE06": 7.29, "rev-vdW-DF2": 7.42}, {"member": "TiO2 (P4_2/mnm)", "note": "The charge in mid-gap is +1 in r²SCAN, 0 in HSE06, 0 in rev-vdW-DF2. HSE06's value rests on elemental Ru and Ti, and a hybrid is poorly suited to a metal with partly filled d bands. It has no larger supercell.", "r²SCAN": 6.66, "HSE06": 6.56, "rev-vdW-DF2": 6.7}, {"member": "BaTiO3 (P4mm)", "note": "HSE06's value rests on elemental Ru and Ti, and a hybrid is poorly suited to a metal with partly filled d bands. The host is probably unstable at 0 K. It has no larger supercell.", "r²SCAN": 6.44, "HSE06": 6.61, "rev-vdW-DF2": 6.54}, {"member": "SrTiO3 (Pm-3m)", "note": "The host is probably unstable at 0 K. At a charge of +4 the larger supercell gave no usable energy for its lowest state.", "r²SCAN": 6.46, "rev-vdW-DF2": 6.54}, {"member": "TiO2 (I4_1/amd)", "note": "HSE06's value rests on elemental Ru and Ti, and a hybrid is poorly suited to a metal with partly filled d bands.", "r²SCAN": 6.84, "HSE06": 6.83, "rev-vdW-DF2": 6.93}, {"member": "BaTiO3 (R3m)", "note": "The charge in mid-gap is +1 in r²SCAN, 0 in HSE06, +1 in rev-vdW-DF2. HSE06's value rests on elemental Ru and Ti, and a hybrid is poorly suited to a metal with partly filled d bands.", "r²SCAN": 6.64, "HSE06": 6.83, "rev-vdW-DF2": 6.73}, {"member": "Pb2ZrTiO6 (R3m)", "note": "HSE06's value rests on elemental Ru and Ti, and a hybrid is poorly suited to a metal with partly filled d bands.", "r²SCAN": 7.04, "HSE06": 6.83, "rev-vdW-DF2": 7.04}], "agreement": {"margin": 0.1, "all methods": {"on_each_member's_sign": {"agree": 7, "disagree": 0}, "on_each_pair's_order": {"agree": 15, "disagree": 0, "too_close_to_tell": 6}}, "rev-vdW-DF2 against r²SCAN": {"on_each_member's_sign": {"agree": 7, "disagree": 0}, "on_each_pair's_order": {"agree": 19, "disagree": 0, "too_close_to_tell": 2}, "mean_difference": 0.0557, "mean_absolute_difference_as_percent_of_the_mean_size": 0.9, "mean_absolute_difference_in_changes_between_members_as_percent_of_their_mean_size": 12.9}, "HSE06 against r²SCAN": {"on_each_member's_sign": {"agree": 6, "disagree": 0}, "on_each_pair's_order": {"agree": 10, "disagree": 0, "too_close_to_tell": 5}, "mean_difference": -0.0167, "mean_absolute_difference_as_percent_of_the_mean_size": 2.0, "mean_absolute_difference_in_changes_between_members_as_percent_of_their_mean_size": 47.7}}}]}